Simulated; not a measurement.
{"material": "amorphous SiO₂/largely crystalline HfO₂ with an oxide layer of 50% Ac and 50% Zr", "family": "dipole layers between amorphous silica and largely crystalline hafnia", "design": {"dopant": "Zr", "codopant": "Ac", "share": 50}, "added_cations_1e14_per_cm2": {"Ac": 3.63, "Zr": 3.63}, "method": "Learned potentials made this structure. NEP89 quenched the two films, and PET-MAD relaxed them, and then, with every mass set to 25 u, melted the middle of the stack at 5000 K, held it at 3200 K for 4.5 ps, cooled it to 1400 K in 9 ps and then to 100 K, and relaxed it. r²SCAN at 500 eV (PAW, Γ point, dipole correction) then relaxed it for up to 12 steps, towards 0.12 eV/Å. Atoms tagged 0 stayed where the potentials put them, and those tagged 2 moved as one body. The undoped stacks' and crystalline oxides' values were calculated beforehand in the DFT code, with the same PAW files. A threshold shift is the vacuum step of a blank, which is the same stack with a layer of HfO₂, less this stack's.", "check_against_measurements": "This method missed its check: for six elements, differences between mean shifts were 0.32 V off, where 0.25 was allowed and predicting no change gives 0.44. That supports a large change's direction, and not its size. The other quantities are unchecked. No measured shift was compared for Ac. No measured shift was compared for Zr.", "limits": "There is no silicon channel, gate metal or fixed charge, and the layer was put at the interface by hand. The potentials have no explicit long-range electrostatics. PET-MAD's energies favour large dipoles more than r²SCAN's do, so it probably exaggerates differences between layers. The slab's free faces can set its gap. The melt's height is fixed by an assumed volume for each oxide, which the added thickness mostly repeats.", "note": "This is one small glass. Its step scatters from glass to glass by 0.6 to 1.2 V, depending on the layer, so only the mean of many is a prediction. A state's shares are as the DFT code divides it among the atoms, and another division would give other shares.", "zero_of_the_shifts": "The blank only adds HfO₂ to HfO₂, which should shift nothing, yet its vacuum step lies 0.26 ± 0.05 V from that of the stack with no layer, for an unknown cause. So the zero of these shifts is unsure by about that much, and those from the blank were mostly more negative than the measured ones.", "threshold_shift_of_all_cells_V": {"mean": -0.488, "standard_error": 0.071, "cells": 126, "mean_from_the_stack_with_no_layer": -0.225}, "r2SCAN": {"vacuum_step_hafnia_less_silica_eV": -1.467, "slab_gap_eV": 4.309, "highest_filled_state_shares": {"Si": 0.0, "O": 0.94, "Hf": 0.05, "Zr": 0.0, "Ac": 0.0}, "lowest_empty_state_shares": {"Si": 0.0, "O": 0.39, "Hf": 0.61, "Zr": 0.0, "Ac": 0.0}, "threshold_shift_V": -0.077, "largest_force_left_eV_per_angstrom": 0.092, "dopants": {"Ac": {"effective_coordination_number": 5.84, "oxygen_bond_angstrom": 2.567, "share_of_its_oxygens_on_Si": 0.35, "share_of_its_oxygens_on_Hf": 0.57}, "Zr": {"effective_coordination_number": 4.51, "oxygen_bond_angstrom": 2.033, "share_of_its_oxygens_on_Si": 0.5, "share_of_its_oxygens_on_Hf": 0.19}}, "Si_O_Si_bridges": 42, "oxygens_on_one_Si": 12, "O_O_bonds": 0}, "structure_from_the_learned_potentials": {"cell_angstrom": [10.5, 10.5, 29.0], "elements": "Si O Si Si Si O O O O Si O O Si O O O O O Si O O Si O O Si Si O Si O Si O O O O Si O O Si O Si O O O Si Si O Si Si Si O Si O O O Si O O O O O O O O Si O O O O O Si O O Hf O Hf O O O O O O Hf O O O Hf Hf O Hf O O Hf Hf Hf O O Hf O Hf O O Hf Hf Hf O Hf O O O Hf O O Hf Hf Hf O O O O O O Hf O O Hf O O O O O O O O O O Hf O O Hf Hf O O O O O O Zr O Zr O Ac Ac Ac O O O O Zr O O O O Ac Zr O O", "tags": "0000100111000100000111001101100111011011100001101100001110011011110010002212121222122121222221112111211221222211221221211221112222211111121111111111111111111111111111", "positions_angstrom": [[8.664, 9.329, 6.016], [10.185, 8.838, 5.955], [7.684, 6.596, 5.869], [7.259, 2.282, 8.295], [7.558, 7.649, 11.485], [2.057, 10.131, 5.937], [5.978, 1.662, 7.501], [2.382, 5.505, 10.69], [7.137, 6.191, 11.902], [2.734, 2.373, 8.893], [9.453, 3.037, 5.022], [3.985, 9.291, 7.412], [4.941, 5.082, 6.042], [10.218, 0.124, 9.047], [10.035, 4.465, 7.271], [1.264, 8.725, 8.001], [8.048, 9.364, 7.536], [1.68, 3.224, 8.068], [7.469, 8.053, 8.336], [6.352, 8.636, 11.982], [3.568, 7.478, 9.458], [2.745, 0.391, 11.374], [6.226, 5.941, 5.526], [8.746, 0.332, 5.406], [5.221, 4.342, 8.961], [3.732, 6.314, 10.579], [8.416, 2.32, 7.18], [9.22, 0.834, 10.135], [4.097, 3.202, 9.112], [5.539, 1.998, 5.955], [4.389, 0.881, 5.685], [8.922, 7.969, 12.345], [0.157, 8.335, 10.347], [7.776, 1.197, 9.45], [3.386, 0.126, 6.726], [3.919, 1.393, 11.0], [0.307, 4.486, 9.734], [2.026, 5.938, 5.89], [9.701, 2.282, 10.599], [5.402, 9.839, 11.431], [6.714, 3.676, 8.936], [6.88, 1.986, 5.033], [7.811, 8.13, 5.268], [4.512, 8.522, 8.713], [0.859, 4.606, 8.185], [1.796, 2.223, 10.271], [2.163, 6.753, 15.949], [1.22, 8.806, 6.379], [0.514, 3.192, 10.74], [5.032, 5.354, 10.226], [9.922, 4.499, 5.642], [8.8, 5.603, 5.247], [1.813, 5.718, 7.49], [5.887, 7.891, 8.195], [10.146, 8.876, 11.8], [2.468, 7.976, 16.993], [6.038, 0.588, 12.235], [4.932, 5.23, 7.646], [3.539, 5.602, 5.424], [2.025, 10.072, 10.202], [2.006, 0.685, 12.804], [0.9, 5.006, 5.126], [5.089, 9.618, 9.852], [0.796, 9.438, 9.345], [7.863, 7.989, 9.908], [8.379, 6.873, 18.128], [4.967, 3.49, 5.731], [1.839, 7.519, 5.636], [4.931, 1.816, 14.473], [8.409, 1.913, 5.608], [7.998, 6.759, 7.483], [3.024, 1.074, 7.97], [6.213, 5.251, 22.452], [7.324, 3.501, 22.162], [3.461, 9.661, 16.777], [10.046, 10.499, 21.964], [8.292, 3.666, 18.331], [7.655, 1.752, 23.976], [3.389, 5.544, 19.702], [4.846, 1.748, 23.928], [10.045, 3.494, 21.96], [3.548, 10.498, 23.551], [3.007, 7.087, 14.57], [2.076, 10.498, 22.159], [7.326, 0.003, 22.162], [10.047, 10.471, 19.851], [0.961, 1.748, 22.441], [3.029, 3.278, 18.621], [0.963, 8.748, 22.444], [2.404, 8.749, 23.973], [2.404, 1.751, 23.967], [8.801, 3.498, 23.549], [0.963, 5.247, 22.442], [9.725, 3.504, 19.84], [6.691, 1.819, 16.566], [0.819, 1.739, 20.19], [6.214, 8.752, 22.45], [8.682, 5.335, 20.191], [9.853, 7.086, 19.787], [5.516, 1.883, 20.095], [4.797, 0.001, 21.968], [4.564, 7.193, 19.905], [1.752, 5.113, 18.568], [8.8, 0.001, 23.551], [7.657, 5.25, 23.978], [1.64, 1.795, 18.161], [10.098, 1.749, 23.92], [4.847, 5.25, 23.926], [2.075, 6.998, 22.16], [6.21, 1.752, 22.451], [0.483, 3.539, 18.229], [2.63, 5.354, 16.634], [3.549, 6.998, 23.552], [3.546, 3.498, 23.551], [7.033, 2.023, 18.481], [10.044, 6.997, 21.96], [4.847, 8.748, 23.923], [5.039, 9.161, 17.749], [2.404, 5.248, 23.972], [0.915, 8.667, 12.81], [9.627, 0.443, 14.867], [8.803, 6.999, 23.552], [7.657, 8.755, 23.977], [1.727, 9.835, 15.251], [4.836, 10.308, 19.677], [0.452, 0.117, 18.024], [4.796, 6.999, 21.967], [10.099, 5.247, 23.917], [4.796, 3.499, 21.968], [2.076, 3.5, 22.155], [10.099, 8.744, 23.919], [7.72, 9.073, 16.374], [0.553, 8.735, 20.378], [6.073, 8.651, 20.3], [3.504, 8.808, 19.908], [7.029, 8.574, 18.169], [0.702, 5.147, 20.327], [7.325, 7.002, 22.167], [4.529, 3.746, 19.881], [7.236, 5.346, 18.778], [6.701, 0.067, 18.774], [8.733, 1.635, 19.733], [5.919, 5.245, 20.383], [0.566, 6.727, 18.274], [3.372, 0.62, 18.243], [4.321, 9.598, 14.966], [0.899, 1.054, 14.558], [3.814, 9.64, 12.037], [4.792, 2.365, 12.592], [5.75, 3.802, 18.266], [6.889, 0.293, 14.798], [4.64, 3.681, 15.931], [10.122, 8.648, 16.52], [0.648, 6.761, 15.4], [0.671, 3.535, 12.302], [5.812, 5.303, 14.808], [6.25, 3.572, 12.374], [2.839, 8.928, 13.725], [3.75, 4.096, 13.244], [9.421, 10.352, 11.479], [1.724, 1.983, 16.107], [5.821, 6.817, 18.323], [1.73, 5.511, 12.886], [5.587, 5.38, 12.896], [8.857, 8.966, 19.184], [4.056, 6.79, 12.12]]}, "structure_after_r2SCAN": {"cell_angstrom": [10.5, 10.5, 29.0], "elements": "Si O Si Si Si O O O O Si O O Si O O O O O Si O O Si O O Si Si O Si O Si O O O O Si O O Si O Si O O O Si Si O Si Si Si O Si O O O Si O O O O O O O O Si O O O O O Si O O Hf O Hf O O O O O O Hf O O O Hf Hf O Hf O O Hf Hf Hf O O Hf O Hf O O Hf Hf Hf O Hf O O O Hf O O Hf Hf Hf O O O O O O Hf O O Hf O O O O O O O O O O Hf O O Hf Hf O O O O O O Zr O Zr O Ac Ac Ac O O O O Zr O O O O Ac Zr O O", "tags": "0000100111000100000111001101100111011011100001101100001110011011110010002212121222122121222221112111211221222211221221211221112222211111121111111111111111111111111111", "positions_angstrom": [[8.664, 9.329, 6.016], [10.185, 8.838, 5.955], [7.684, 6.596, 5.869], [7.259, 2.282, 8.295], [7.464, 7.776, 11.499], [2.057, 10.131, 5.937], [5.978, 1.662, 7.501], [2.403, 5.46, 10.565], [7.05, 6.335, 11.962], [2.762, 2.364, 8.924], [9.453, 3.037, 5.022], [3.985, 9.291, 7.412], [4.941, 5.082, 6.042], [10.168, 0.18, 8.981], [10.035, 4.465, 7.271], [1.264, 8.725, 8.001], [8.048, 9.364, 7.536], [1.68, 3.224, 8.068], [7.469, 8.053, 8.336], [6.313, 8.839, 11.966], [3.535, 7.474, 9.381], [2.636, 0.543, 11.15], [6.226, 5.941, 5.526], [8.746, 0.332, 5.406], [5.246, 4.368, 8.953], [3.729, 6.312, 10.492], [8.416, 2.32, 7.18], [9.167, 0.88, 10.071], [4.068, 3.3, 9.074], [5.539, 1.998, 5.955], [4.389, 0.881, 5.685], [8.837, 8.098, 12.338], [0.011, 8.379, 10.273], [7.707, 1.181, 9.43], [3.386, 0.126, 6.726], [3.824, 1.473, 10.621], [0.288, 4.496, 9.755], [2.026, 5.938, 5.89], [9.595, 2.347, 10.545], [5.331, 9.979, 11.338], [6.728, 3.685, 8.924], [6.88, 1.986, 5.033], [7.811, 8.13, 5.268], [4.512, 8.522, 8.713], [0.859, 4.606, 8.185], [1.675, 2.179, 10.246], [1.925, 7.122, 15.639], [1.22, 8.806, 6.379], [0.44, 3.19, 10.75], [5.071, 5.398, 10.195], [9.922, 4.499, 5.642], [8.8, 5.603, 5.247], [1.813, 5.718, 7.49], [5.887, 7.891, 8.195], [10.041, 8.97, 11.725], [2.215, 8.36, 16.668], [5.904, 0.816, 12.018], [4.932, 5.23, 7.646], [3.539, 5.602, 5.424], [1.95, 10.052, 10.116], [1.952, 0.848, 12.592], [0.9, 5.006, 5.126], [5.074, 9.648, 9.783], [0.706, 9.46, 9.287], [7.81, 8.032, 9.916], [8.099, 7.346, 17.796], [4.967, 3.49, 5.731], [1.839, 7.519, 5.636], [4.562, 1.955, 14.163], [8.409, 1.913, 5.608], [7.998, 6.759, 7.483], [3.024, 1.074, 7.97], [5.879, 5.729, 22.097], [6.991, 3.979, 21.807], [3.171, 10.077, 16.532], [9.712, 10.976, 21.609], [7.996, 4.12, 17.97], [7.322, 2.23, 23.621], [3.097, 6.038, 19.355], [4.513, 2.226, 23.573], [9.711, 3.972, 21.605], [3.215, 10.976, 23.196], [2.804, 7.393, 14.281], [1.743, 10.975, 21.804], [6.993, 0.481, 21.807], [9.766, 10.936, 19.488], [0.628, 2.226, 22.086], [2.717, 3.739, 18.331], [0.629, 9.226, 22.089], [2.071, 9.227, 23.618], [2.07, 2.229, 23.612], [8.467, 3.976, 23.194], [0.629, 5.725, 22.087], [9.416, 3.972, 19.473], [6.346, 2.267, 16.266], [0.52, 2.214, 19.845], [5.88, 9.23, 22.095], [8.369, 5.793, 19.826], [9.54, 7.559, 19.421], [5.231, 2.361, 19.792], [4.463, 0.479, 21.613], [4.258, 7.711, 19.524], [1.454, 5.574, 18.241], [8.466, 0.478, 23.196], [7.324, 5.727, 23.623], [1.344, 2.269, 17.801], [9.765, 2.227, 23.565], [4.514, 5.728, 23.572], [1.742, 7.476, 21.805], [5.877, 2.229, 22.096], [0.182, 4.003, 17.88], [2.344, 5.722, 16.339], [3.216, 7.475, 23.197], [3.213, 3.976, 23.196], [6.727, 2.488, 18.159], [9.71, 7.475, 21.605], [4.513, 9.226, 23.568], [4.725, 9.575, 17.561], [2.07, 5.726, 23.618], [0.822, 8.822, 12.684], [9.508, 0.945, 14.518], [8.469, 7.476, 23.197], [7.323, 9.232, 23.622], [1.561, 10.37, 14.999], [4.543, 10.797, 19.356], [0.208, 0.57, 17.684], [4.462, 7.477, 21.612], [9.765, 5.724, 23.562], [4.462, 3.976, 21.613], [1.742, 3.978, 21.8], [9.765, 9.222, 23.565], [7.477, 9.532, 16.058], [0.244, 9.201, 20.036], [5.768, 9.123, 19.98], [3.179, 9.319, 19.612], [6.75, 9.045, 17.83], [0.384, 5.611, 19.985], [6.991, 7.48, 21.812], [4.233, 4.245, 19.543], [6.937, 5.807, 18.397], [6.404, 0.535, 18.448], [8.447, 2.093, 19.372], [5.627, 5.726, 20.029], [0.281, 7.2, 17.944], [3.119, 1.141, 17.894], [4.162, 9.858, 14.84], [0.723, 1.642, 14.146], [3.743, 9.834, 11.901], [4.559, 2.569, 12.335], [5.442, 4.246, 17.948], [6.734, 0.727, 14.483], [4.204, 3.811, 15.72], [9.912, 9.095, 16.137], [0.416, 7.122, 15.088], [0.628, 3.431, 12.357], [5.558, 5.471, 14.775], [6.102, 3.679, 12.345], [2.676, 9.326, 13.585], [3.581, 4.286, 13.08], [9.343, 10.438, 11.411], [1.508, 2.545, 15.755], [5.546, 7.284, 17.98], [1.578, 5.754, 12.704], [5.451, 5.515, 12.877], [8.567, 9.452, 18.837], [4.005, 6.87, 11.991]]}, "run_times": ["melt and quench of 2 cells with the learned potential PET-MAD, 64 runs (166 atoms): 3,029 to 5,940 s each on 4 vCPUs (AMD EPYC, Intel Xeon).", "r²SCAN relaxation, 128 runs (166 atoms): 300 to 3,095 s each on 16 vCPUs (AMD EPYC, Intel Xeon).", "HSE06 single point, 4 runs (166 atoms): 790 to 1,558 s each on 16 vCPUs (AMD EPYC, Intel Xeon)."]}